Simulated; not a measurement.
{"formula": "NbOF3", "space_group": "Cmcm", "property": "point defect", "of": {"defect": "Ti on Nb's site"}, "method": {"name": "HSE06 supercell at one k-point, with the atoms held where r²SCAN+rVV10 left them after a search in PBEsol, and corrected for its size", "program": "VASP 6.6.1, with our DFT code for the band gap and the permittivities, and pydefect 0.10.1 for the correction", "known_error": "Only two deep acceptors' levels were checked, which were 0.06 and 0.13 eV deeper than measured; it binds localised holes less deeply than our study in r²SCAN, by up to 2 eV in the widest gaps."}, "notes": ["Charges from +1 to −1 were calculated, in a supercell of 80 atoms whose images lie 11.1 Å apart. There, at one mean-value k-point, away from Γ, VASP relaxed ten defect structures with PBEsol, and then, with r²SCAN+rVV10, the best at each charge that the defect held. A relaxation stops, often at its first step in the second functional, once it is predicted to gain under 4 meV more in the first or 8 meV in the second, and that gain is counted. One that runs out of steps may have up to 50 meV left. The size correction (after Kumagai and Oba) uses a static permittivity of 5 to 161 by axis.", "Where Ti has a partly filled d or f shell, its levels are less sure, since its structures and spins come from semilocal functionals, and a hybrid too can misplace such a shell.", "Each charge's spin was chosen at a k-point that splits degenerate levels, and in PBEsol unless another came close there, so a higher one may be the true one. Only the nearest neighbours are listed, so longer bonds may be left out.", "In such a compound of Nb, HSE06's gap may be too wide as well as too narrow, and the levels' depths err with it.", "The remaining notes are on the crystal's structure and ground state.", "In a wide-gap oxide of Ti, V, Nb, Ta, Mo or W, the gap in r²SCAN+rVV10 is typically 0 to 15% below the measured edge of absorption, by our tests."], "caution": "Some of these results are doubtful; see the notes after them.", "structure": {"cell": {"a": 8.184, "b": 5.575, "c": 5.615}, "sites": [["Nb", "4c", 0, 0.2236, 0.25], ["O", "4a", 0, 0, 0], ["F", "4b", 0, 0.5, 0], ["F", "8g", 0.224, 0.2902, 0.25]], "relaxed_in": "r²SCAN+rVV10", "starting_structure": "a calculated one from the Open Quantum Materials Database"}, "values": {"host_band_gap_eV": 4.04, "stable_charges": null, "transition_levels": [{"charges": "+1/-1", "above_valence_band_eV": null, "below_conduction_band_eV": null}]}, "ground_state": {"method": "r²SCAN+rVV10", "program": "our DFT code", "energy_above_hull_meV_per_atom": 0, "magnetic_order": "none"}, "notes_on_the_results": {"notes": ["VASP then ran HSE06 on three of the defect's structures and on the perfect cell, with the atoms held. Those are the states that were stable in r²SCAN or might become so, with any other spin that lay lowest in PBEsol but that neither of the two could hold, and the hybrid hasn't tested any other charge. The valence-band top is the perfect cell's highest level, moved by r²SCAN's step from its k-point to the true top, and the gap of 4.0 eV is HSE06's by our DFT code.", "The study in r²SCAN has these doubts. At a charge of +1, but for the move of the valence-band top to HSE06's, holes are bound hardly more deeply than in the perfect crystal, if at all, and may lie on the host. So that charge isn't counted. By this method a hole also traps itself in the perfect crystal, by 0.98 eV, so no more than the rest of its depth binds it to the defect. Whether a charge more positive than 0 is stable isn't known, since that turns on an energy that this method can't give. The hybrid ran only on its structures, so a level beside a charge of +1 isn't settled here either.", "As the Fermi level rises through the gap, the defect's charge seems to go from +1 to −1. (+1/−1) isn't settled: at a charge of 0, the study in r²SCAN, with self-interaction taken out, traps its hole, and the hybrid binds it less than that study does, and by under 0.6 eV if at all, on a structure from that study. Whatever that state's energy, the charges +1 and −1 cross 1.00 eV above the valence-band top and 3.04 eV below the conduction-band bottom, so the acceptor level is at least that deep. The charge of +1 may not be stable at all, since the state at a charge of 0 may lie lower.", "Counting from the valence-band top, the study from r²SCAN+rVV10's energies, in the same gap, has (+1/0) unsettled at 0.44 eV; (0/−1) at 1.55 eV. That study's energy at a charge of 0 isn't plain r²SCAN's, whose self-interaction tends to spread a carrier. The trapped hole's energy is taken from its orbital, as calculated in the same structure without that carrier. Not all of that study's levels are settled.", "At a charge of −1, it has 4 F at 1.82 to 2.06 Å and 2 O at 1.88 Å, where Nb had 4 F at 1.87 to 2.08 Å and 2 O at 1.88 Å. At a charge of +1, with two unpaired electrons and 79% of the atoms' spin on two O, it has 4 F at 1.80 to 1.89 Å and 2 O at 1.98 to 2.00 Å, where Nb had 4 F at 1.87 to 2.08 Å and 2 O at 1.88 Å, and lies 0.3 Å off the site.", "With self-interaction taken out, the study in r²SCAN traps a hole 1.55 eV from the valence-band top, at a charge of 0. Methods can differ by half an eV or more on such a carrier, even on one structure.", "These further numbers aren't settled. A state at a charge of 0 isn't counted, since a carrier is bound less than in r²SCAN with its self-interaction taken out. If it is counted, then by HSE06's own states, at +1, 0 and −1, the metastable (0/−1) lies 0.21 eV above the valence-band top."]}, "run_times": {"this_property": ["Our DFT code, r²SCAN single point, 2 runs (10 atoms): 5 s (72 k-points) and 8 s (300 k-points) on 4 vCPUs (AMD EPYC).", "Our DFT code, r²SCAN single point with band energies, 2 runs (10 atoms, 72 k-points): 7 s (bands at 4 k-points) and 9 s (bands at 92 k-points) on 4 vCPUs (AMD EPYC).", "Our DFT code, HSE06 single point (10 atoms, 48 k-points): 16 s on 16 vCPUs (AMD EPYC).", "Our DFT code, r²SCAN single point with band energies (10 atoms, 180 k-points, bands at 4 k-points): 6 s on 4 vCPUs (AMD EPYC).", "Our DFT code, r²SCAN DFPT Γ-point phonons, permittivity and Born charges with their ground state (10 atoms, 72 k-points, further k-points of its own for the field's response): 31 s on 16 vCPUs (AMD EPYC).", "pydefect, finite-size charge corrections, 23 runs: 2 to 5 s each on 4 vCPUs, summing to 68 s.", "Its runs, timed or not, include those on the perfect crystal, and the semilocal search for the defect's structures."]}}